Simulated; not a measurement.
{"formula": "CaTe3O8", "space_group": "C2/c", "property": "point defect", "of": {"defect": "N on O's site", "site": ["O", "8f", 0.1047, 0.0917, 0.4078]}, "method": {"name": "HSE06 supercell at one k-point, with the atoms held where r²SCAN left them after a search in PBEsol, and corrected for its size", "program": "VASP 6.6.1, with our DFT code for the band gap and the permittivities, and pydefect 0.10.1 for the correction", "known_error": "Only two deep acceptors' levels were checked, which were 0.06 and 0.13 eV deeper than measured."}, "notes": ["The remaining notes are on the crystal's structure and ground state.", "The gap in r²SCAN is typically 20 to 30% too narrow, by our tests."], "caution": "Some of these results are doubtful; see the notes after them.", "values": {"host_band_gap_eV": 3.7, "stable_charges": null, "transition_levels": [{"charges": "+3/+2", "above_valence_band_eV": 0.72, "below_conduction_band_eV": 2.98}, {"charges": "+2/0", "above_valence_band_eV": null, "below_conduction_band_eV": null}, {"charges": "0/-1", "above_valence_band_eV": 1.24, "below_conduction_band_eV": 2.46}]}, "structure": {"cell": {"a": 12.58, "b": 5.693, "c": 10.031, "beta": 115.74}, "sites": [["Ca", "4e", 0, 0.4382, 0.25], ["Te", "4a", 0, 0, 0], ["Te", "8f", 0.2161, 0.0881, 0.858], ["O", "8f", 0.0804, 0.2181, 0.6619], ["O", "8f", 0.0989, 0.2415, 0.118], ["O", "8f", 0.1047, 0.0917, 0.4078], ["O", "8f", 0.1842, 0.3954, 0.9104]], "relaxed_in": "r²SCAN", "starting_structure": "a measured one from the Crystallography Open Database"}, "ground_state": {"method": "r²SCAN", "program": "our DFT code", "energy_above_hull_meV_per_atom": 0, "magnetic_order": "none"}, "notes_on_the_results": {"notes": ["Charges from +3 to −1 were calculated, in a supercell of 72 atoms whose images lie 10.0 Å apart. There, at one mean-value k-point, away from Γ, VASP relaxed 18 defect structures with PBEsol, and then, with r²SCAN, the best at each charge that the defect held. A relaxation stops, often at its first step in the second functional, once it is predicted to gain under 4 meV more in the first or 8 meV in the second, and that gain is counted. One that runs out of steps may have up to 50 meV left. The size correction (after Kumagai and Oba) uses a static permittivity of 12 to 32 by axis. Of three sites it is on the one that is lowest at a charge of −1, by 0.14 and 0.18 eV in PBEsol. Its other charges were started only there, and on another site its levels may differ. Of the four sites that O has, only three were calculated.", "VASP then ran HSE06 on five of the defect's structures and on the perfect cell, with the atoms held. Those are the states that were stable in r²SCAN or might become so, and the hybrid hasn't tested any other charge. The valence-band top is the perfect cell's highest level, moved by r²SCAN's step from its k-point to the true top, and the gap of 3.7 eV is HSE06's by our DFT code. These values leave out spin–orbit coupling, which narrows the ground state's gap by 0.04 eV.", "The study in r²SCAN has these doubts. The closed shell at a charge of +1 came out unstable beside a stable open one, from whose structure it wasn't started. So a lower form or spin of it may have been missed, and its energy and levels aren't settled. The hybrid ran only on its structures, so a level beside a charge of +1 isn't settled here either.", "As the Fermi level rises through the gap, the defect's charge seems to go from +3 to +2, then 0, then −1. (+3/+2) lies 0.72 eV above the valence-band top and 2.98 eV below the conduction-band bottom. (+2/0) isn't settled, and came out 0.99 eV above the valence-band top and 2.70 eV below the conduction-band bottom. It takes more than one electron at once (negative U), and there the charge +1 lies 0.72 eV higher. (0/−1) lies 1.24 eV above the valence-band top and 2.46 eV below the conduction-band bottom.", "Counting from the valence-band top, the study from r²SCAN's energies, in the same gap, has (+3/+2) at 0.69 eV; (+2/0) at 0.86 eV; (0/−1) at 1.30 eV. Not all of that study's levels are settled.", "At a charge of −1, it has 2 Te at 1.90 to 1.94 Å, where O had 2 Te at 1.97 Å. At a charge of 0, with one unpaired electron and 79% of the atoms' spin on one N, it has 2 Te at 2.04 Å, where O had 2 Te at 1.97 Å. At a charge of +2, with one unpaired electron and 87% of the atoms' spin on one N and one O, it has 1 O at 1.22 Å, where O had 2 Te at 1.97 Å (of which 2 Te are now 2.23 to 4.43 Å away), and lies 2.2 Å off the site, and one O atom has moved 0.8 Å off its site. At a charge of +3, it has 1 O at 1.19 Å and 1 Te at 2.18 Å, where O had 2 Te at 1.97 Å (of which 1 Te is now 3.57 Å away), and lies 1.3 Å off the site, and one O atom has moved 0.9 Å off its site.", "At a charge of +2 it has moved so far that it is really an interstitial beside a vacancy. Only the nearest neighbours are listed, so longer bonds may be left out.", "HSE06 often makes so wide a gap too narrow, by a few tenths of an eV or, in the widest, by over 2 eV, so levels may lie further from one edge or both than is given, and one just inside the true gap may be missed.", "The remaining notes are on the crystal's structure and ground state.", "An estimate puts this formula's other structure higher. It rests on a stored DFT result in our DFT code's r²SCAN+rVV10, shifted by a fit to the scale of our DFT code's r²SCAN. Only the shift depends on a structure that a learned potential relaxed."]}, "run_times": {"this_property": ["Our DFT code, r²SCAN single point (24 atoms, 30 k-points): 16 s on 4 vCPUs (Intel Xeon).", "Our DFT code, HSE06 single point with band energies (24 atoms, 30 k-points, bands at 7 k-points): 4.0 min on 16 vCPUs (AMD EPYC).", "Our DFT code, r²SCAN single point with band energies (24 atoms, 60 k-points, bands at 4 k-points): 22 s on 4 vCPUs (AMD EPYC).", "Our DFT code, r²SCAN DFPT Γ-point phonons, permittivity and Born charges with their ground state (24 atoms, 30 k-points, further k-points of its own for the field's response): 2.4 min on 4 vCPUs (Intel Xeon 6975P-C).", "pydefect, finite-size charge corrections, 23 runs: 2 to 4 s each on 4 vCPUs, summing to 61 s.", "Its runs, timed or not, include those on the perfect crystal, and the semilocal search for the defect's structures."]}}